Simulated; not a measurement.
{"formula": "GaAlF6", "space_group": "R-3", "property": "band gap under pressure", "method": {"name": "r²SCAN, from cells of slightly less and more volume with the shape and atoms relaxed, at 0 K", "program": "dft", "known_error": "In our tests of r²SCAN on nine mostly stiff crystals without moments, the gap's dE/d ln V was on average 1.0 eV from the measured one and its dE/dP 7 meV per GPa, though a soft crystal's error per GPa can be many times that."}, "notes": ["The remaining notes are on the crystal's structure and ground state.", "The gap of a halide in r²SCAN is typically 25 to 35% too narrow, by our tests."], "caution": "Some of these results are doubtful; see the notes after them.", "values": {"gap_slope_with_pressure_meV_per_GPa": null, "gap_slope_with_log_volume_eV": null, "least_direct_gap_slope_with_log_volume_eV": -4.43, "hydrostatic_bulk_modulus_GPa": 37.8}, "structure": {"cell": {"a": 4.903, "c": 12.792}, "sites": [["Ga", "3a", 0, 0, 0], ["Al", "3b", 0, 0, 0.5], ["F", "18f", 0.0082, 0.3986, 0.2481]], "relaxed_in": "r²SCAN", "starting_structure": "a calculated one from the Alexandria database"}, "ground_state": {"method": "r²SCAN", "program": "dft", "energy_above_hull_meV_per_atom": 4, "band_gap_eV": 7.41, "magnetic_order": "none"}, "notes_on_the_results": {"notes": ["With 2% less and more volume (steps of 0.02 in ln V), and the shape and atoms relaxed, the pressure changes by +0.80 and −0.71 GPa, which is a bulk modulus of 37.8 GPa. Each 1% of volume changes a by 0.50% and c by 0.00%.", "The r²SCAN gap changes by +78 meV when squeezed and by −89 meV when stretched. Those make no single slope, as the top of the valence bands moves to another k-point when squeezed. The squeezed side alone gives a dE/d ln V of −3.91 eV and the stretched side −4.47, and neither counts as a result.", "The least direct gap changes by +87 meV when squeezed and by −90 meV when stretched, so its dE/d ln V is −4.43 eV and its dE/dP is 117.1 meV per GPa."]}, "run_times": {"this_property": ["r²SCAN relaxation in a fixed cell, 5 runs (8 atoms, 432 k-points): from 6 s (1 step) to 12 s (4 steps) on 16 vCPUs (AMD EPYC), summing to 41 s.", "r²SCAN single point with band energies, 3 runs (8 atoms, 100 k-points): from 5 s (bands at 40 k-points) to 8 s (bands at 41 k-points) on 4 vCPUs (AMD EPYC), summing to 19 s.", "Together these used 12 vCPU-minutes."]}}